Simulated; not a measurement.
{"step": "O–H → H on another O, sought towards the channel's middle, in a cell of charge +1", "site": "one of the stack's own O atoms", "place": "1.9 Å into the amorphous Al₂O₃ from interface 2, amorphous InGa₃Zn₂O₈ over amorphous Al₂O₃", "stack": "amorphous Al₂O₃ on amorphous InGa₃Zn₂O₈", "series": ["a proton's hop in amorphous Al₂O₃, towards the channel's middle, in a stack of amorphous Al₂O₃ on amorphous InGa₃Zn₂O₈, by its depth at interface 2, amorphous InGa₃Zn₂O₈ over amorphous Al₂O₃"], "model": "The clean cell has 270 atoms and is 11.0 × 11.0 Å in the plane. It repeats 14 Å of amorphous InGa₃Zn₂O₈ and 11 Å of amorphous Al₂O₃, with no vacuum. The periodic stack has 14 Å of amorphous InGa₃Zn₂O₈ and 11 Å of amorphous Al₂O₃, with two abrupt interfaces and no hydrogen. Both glasses were melted and quenched together, with walls to keep their cations from mixing, on the learned potential NEP89, and then annealed on the learned potential PET-MAD, while a restraint kept the layers from polarising along the normal. This one was chosen from 8 that r²SCAN relaxed, by their energies, gaps, built-in fields and odd coordinations. It was quenched as InGaZnO₄, and Ga then replaced half of the In, evenly in depth and on the sites with fewer neighbours. r²SCAN aged it by keeping whichever of 1022 local disturbances lowered it, and relaxed its atoms and its period at a fixed area. The glass rearranged on that replacement, with atoms moving by up to 2.2 Å, so a site may have other neighbours than in the InGaZnO₄ stack. It is one model of many possible local structures.", "method": "Plane-wave PAW DFT in our DFT code, with waves that fade out about a cutoff of 510 eV and end at 561, the one k-point (¼, ¼, ¼) and 0.01 eV of Gaussian smearing. A model of springs sketched routes for this step, with its possible partners and the sides from which they meet. A learned potential followed those, and proposed 4 routes. The meta-GGA r²SCAN took a single point at each one's top, and relaxed the ends of the lowest 3, with all atoms free in a fixed lattice. It ran a climbing-image nudged elastic band of five inner images on 3 of them, and the one with about the lowest top is given, with a preference for the named bonds and for low ends. That path dipped under an end, so it was run again from the dip. The screened hybrid HSE06 then relaxed that route's ends and band again. The values in the double range-separated hybrid HISS are single points on HSE06's structures. A charge's periodic images are removed by this study's own solution of Komsa and Pasquarello's model for layered dielectrics. A band edge is the bulk's in the same functional, lined up by the potential in its layer. Every functional's start, top and end were solved with a search for lower electronic states. This is one step at one site of one model, and another mechanism can be lower. The energies have no vibrations, tunnelling or temperature.", "known_errors": "Against 10 measured activation energies of H₂'s reaction with dangling bonds and of the H's loss, with zero-point terms, HSE06 was 0.35 eV off on average (16% of their size). That missed our marks, but beat predicting no change between like cases. The others' mean misses were: HISS 0.36 eV (17%), r²SCAN 0.39 eV (18%). At the Si and Ge of a channel, its barriers counted from H₂ in the gas were on average 0.33 eV too low (21%), and its energies to free an H atom 0.48 eV too high (18%). Some of the measured barriers count from H₂ dissolved in the oxide, which could move that first error by 0.1 eV (6%) either way. Those are all in Si, SiGe, SiC or SiO₂, and no other material's, passivant's or step's energy was checked. In 162 cases drawn at random, a wider search from another seed found a top over 0.1 eV lower in r²SCAN for 11, by up to 1.05 eV (65% of its barrier). In 124 cases, VASP's r²SCAN barrier on the same structures differed by 0.01 eV on average (0.9%).", "conventions": "The reaction energy is the end's less the start's. Each is this route's own local minimum, with the reactants or the products side by side, and their lowest form can lie well under it. Atoms keep their numbers in the clean stack, but for added ones and the site's own H, which follow those, and z runs across the layers. Each near atom is given in one periodic image, so a bond may cross the cell's edge. An IAO charge is an atom's charge in our DFT code's intrinsic atomic orbitals. This thin cell's gap is wider than the bulk's, so it can hold a carrier on atoms that it would leave in a thick layer.", "bonds_in_HSE06": {"broken": ["O73–H271", "O89–Al143"], "formed": ["O89–H271"]}, "barrier_eV": {"HSE06": 0.54, "HISS": 0.64, "r²SCAN": 0.5}, "reverse_barrier_eV": {"HSE06": 0.24, "HISS": 0.26, "r²SCAN": 0.19}, "reaction_energy_eV": {"HSE06": 0.3, "HISS": 0.38, "r²SCAN": 0.31}, "agreement_of_the_functionals": {"spread_of_the_barrier": "0.14 eV, or 26% of HSE06's barrier", "all_give_the_reaction_energy_one_sign": true}, "paths": {"HSE06": {"distance_along_it_angstrom": [0.0, 0.61, 1.1, 1.71, 2.41, 3.01, 3.76], "uncorrected_energy_eV": [0.0, 0.05, 0.14, 0.54, 0.37, 0.34, 0.31], "lengths_angstrom": {"O73–H271": [0.97, 0.97, 0.98, 1.28, 1.91, 2.28, 2.57], "O89–Al143": [2.01, 2.02, 2.06, 2.19, 2.17, 2.23, 2.55], "O89–H271": [2.51, 2.13, 1.8, 1.19, 0.98, 0.97, 0.98]}}, "r²SCAN": {"distance_along_it_angstrom": [0.0, 0.88, 1.63, 2.13, 2.61, 3.2, 3.68], "uncorrected_energy_eV": [0.0, 0.11, 0.51, 0.39, 0.36, 0.34, 0.32], "lengths_angstrom": {"O73–H271": [0.97, 0.98, 1.29, 1.75, 2.07, 2.4, 2.58], "O89–Al143": [2.02, 2.04, 2.17, 2.15, 2.16, 2.34, 2.55], "O89–H271": [2.49, 1.91, 1.19, 1.0, 0.97, 0.97, 0.99]}}}, "hydrogen's_vibrations_in_r²SCAN": {"moving_atoms_with_all_others_held": ["H271"], "harmonic_modes_per_cm": {"start": [640, 988, 3442], "top": ["832i", 1237, 1578], "end": [919, 1142, 3174]}, "zero_point_energy_to_add_eV": {"barrier": {"H": -0.14, "D": -0.099}, "reverse_barrier": {"H": -0.15, "D": -0.106}, "reaction_energy": {"H": 0.01, "D": 0.007}}}, "rates": {"about": "Estimates as (kT/h) exp(−barrier/kT), with any zero-point term above, and with no entropy or tunnelling. They are for atoms that already lie as at that end, so the supply of a reactant isn't in them. A barrier under 0.15 eV has none, nor has a path with no top between its ends, or an end that is held or that lies over a dip. The isotope ratio is from the harmonic partition functions of the modes above. An error of 0.1 eV is a factor of 18 at 125 °C, and of 6 at 400 °C.", "forward at 125 °C": {"log10_per_second": {"HSE06": 7.9, "HISS": 6.6, "r²SCAN": 8.4}, "spread_in_decades": 1.8, "rate_over_that_with_D_for_every_moving_H": 3.7}, "forward at 400 °C": {"log10_per_second": {"HSE06": 10.2, "HISS": 9.4, "r²SCAN": 10.5}, "spread_in_decades": 1.1, "rate_over_that_with_D_for_every_moving_H": 2.4}}, "electrons_in_HSE06": {"gap of amorphous InGa₃Zn₂O₈, eV": 2.86, "start": {"iao_charges": {"H271": 0.41, "O73": -0.77, "O89": -0.78}}, "top": {"iao_charges": {"H271": 0.37, "O73": -0.87, "O89": -0.72}}, "end": {"iao_charges": {"H271": 0.38, "O73": -0.96, "O89": -0.68}, "localised orbitals over the valence edge of amorphous InGa₃Zn₂O₈": [{"eV": -0.13, "spin": "both", "filling": 1.0, "largest_shares": {"O73": 0.45, "O135": 0.12, "O139": 0.11}}]}}, "ends_in_HSE06": {"start": [{"atom": "H271", "bonds_angstrom": {"O73": 0.968}}, {"atom": "O73", "bonds_angstrom": {"H271": 0.968, "Al160": 1.795, "Al166": 1.824}, "bond_angles_degrees": [115.6, 120.6, 122.7]}, {"atom": "O89", "bonds_angstrom": {"Ga9": 1.845, "Ga5": 1.918, "Al143": 2.008}, "bond_angles_degrees": [97.8, 103.9, 109.7]}], "end": [{"atom": "H271", "bonds_angstrom": {"O89": 0.982}}, {"atom": "O73", "bonds_angstrom": {"Al160": 1.709, "Al166": 1.717}, "bond_angles_degrees": [116.0]}, {"atom": "O89", "bonds_angstrom": {"H271": 0.982, "Ga9": 1.902, "Ga5": 1.936}, "bond_angles_degrees": [105.6, 108.5, 116.7]}]}, "near_atoms_in_HSE06_angstrom": {"start": {"H271": [-1.16, 0.23, -0.4], "O89": [0.72, -0.94, 0.79], "O73": [-0.85, 1.05, -0.82], "Al160": [0.8, 1.14, -1.53], "Ga5": [-0.41, -0.23, 2.16], "O194": [1.71, 1.75, -0.15], "O135": [-0.42, 1.75, 1.82], "O244": [1.3, -0.4, -2.23], "O118": [-1.83, -1.73, 0.19], "Al143": [-0.14, -2.75, 0.64], "Al166": [-1.72, 2.64, -0.64], "Al181": [0.71, 2.76, 0.95], "Ga9": [2.39, -1.3, 1.47], "Al191": [-1.73, -2.09, -1.54], "O255": [-1.53, -0.83, -2.78], "O96": [-0.34, -2.3, 2.45], "O257": [-2.28, 0.05, 2.32], "O208": [-0.47, 3.74, -0.03], "O93": [3.02, 0.21, 2.32], "O236": [0.58, 2.7, -2.4], "O97": [3.37, -1.77, -0.21], "O92": [1.6, -3.58, 0.71], "O139": [-2.25, 2.74, -2.27], "Al151": [-1.09, 2.29, -3.61]}, "top, those over 0.1 Å from the start": {"H271": [0.0, 0.0, 0.0], "O89": [0.55, -0.79, 0.7], "O73": [-0.62, 0.87, -0.71], "Al160": [0.85, 1.19, -1.62], "Ga5": [-0.5, -0.23, 2.24], "O118": [-1.91, -1.96, 0.25], "Al143": [-0.23, -2.84, 0.61], "Al166": [-1.64, 2.34, -0.59], "Ga9": [2.3, -1.27, 1.42], "O96": [-0.24, -2.26, 2.41], "O208": [-0.48, 3.62, -0.04], "O93": [2.92, 0.25, 2.26], "O139": [-2.2, 2.6, -2.21]}, "end, those over 0.1 Å from the start": {"H271": [1.19, 0.15, 0.44], "O89": [0.88, -0.66, 0.89], "Al160": [0.68, 1.19, -1.66], "O118": [-1.83, -1.92, 0.28], "Al143": [-0.25, -2.93, 0.61], "Al166": [-1.74, 2.46, -0.68], "Ga9": [2.45, -1.5, 1.56], "O96": [-0.17, -2.24, 2.36], "O208": [-0.53, 3.68, -0.08], "O93": [3.09, 0.04, 2.41], "O236": [0.61, 2.79, -2.47]}}, "other_routes_in_r²SCAN": ["Its top lies 0.04 eV under the given one's, and in it O73–H271 doesn't change as named.", "Its top lies 0.06 eV over the given one's."], "run_times": ["r²SCAN relaxation in our DFT code (270 atoms): 85 s on 16 vCPUs (AMD EPYC).", "r²SCAN single point with a search for lower states in our DFT code, 4 runs (270 to 271 atoms): 137 to 209 s each on 16 vCPUs (AMD EPYC).", "sketches of the reaction's routes from a model of springs: 3 s on 2 vCPUs (AMD EPYC).", "searches for saddles and their ends with a learned potential, and not DFT (271 atoms): 24 s on one shared H100.", "r²SCAN single point in our DFT code, 4 runs (271 atoms): 46 to 62 s each on 16 vCPUs (AMD EPYC).", "r²SCAN relaxation of a reaction's end in our DFT code, 8 runs (271 atoms): 92 to 220 s each on 16 vCPUs (AMD EPYC, Intel Xeon).", "r²SCAN elastic band in our DFT code, 4 runs (271 atoms): 832 to 1,210 s each on 16 vCPUs (AMD EPYC, Intel Xeon).", "HSE06 relaxation in our DFT code (270 atoms): 25 s on one H200.", "HSE06 single point with a search for lower states in our DFT code (270 atoms): 588 s on 32 vCPUs (AMD EPYC).", "HSE06 relaxation of a reaction's end in our DFT code (271 atoms): 18 s on one H100.", "HSE06 relaxation of a reaction's end in our DFT code (271 atoms): 17 s on one H200.", "HSE06 elastic band in our DFT code (271 atoms): 91 s on one H100.", "HSE06 single point with a search for lower states in our DFT code (271 atoms): 39 s on one H200.", "HSE06 single point with a search for lower states in our DFT code, 2 runs (271 atoms): 38 s each on one H100.", "HISS single point with a search for lower states in our DFT code (271 atoms): 68 s on one H200.", "HISS single point with a search for lower states in our DFT code (270 atoms): 559 s on 32 vCPUs (AMD EPYC).", "HISS single point with a search for lower states in our DFT code, 2 runs (271 atoms): 55 to 59 s each on one H100.", "r²SCAN displacements of hydrogen in our DFT code, 3 runs (271 atoms): 191 to 232 s each on 16 vCPUs (AMD EPYC)."]}